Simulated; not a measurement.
{"formula": "Li3ErY2Se6", "space_group": "C2/m", "property": "relaxed structure and formation energy", "method": {"name": "r²SCAN", "program": "our DFT code", "known_error": "On compounds of trivalent lanthanides with 4f in the core in our tests, it missed measured volumes by 1.5% and five formation enthalpies by 0.1 eV per atom on average. Its competing phases and elements may have used any of our builds. Put on one zero, their energies agreed within 0.13 meV per atom in nine of ten, but about one magnetic run in fifty ended in another state."}, "notes": ["A learned potential took the relaxation's first steps, and DFT finished it. No distortion of lower symmetry was looked for, except any that an order of spins or orbitals brings, so the crystal may be unstable against one.", "The hull is built from a list of measured and predicted phases of these elements, in the same method. Most of those were relaxed by a learned potential and then loosely by DFT, which in a few left the potential's cell as it was.", "A label such as Li1 counts that element's sites, in the structure's order.", "The formation energy is relative to bcc Li, hcp Er (taken without spin, though weak 5d moments would lower that metal by about 20 meV per atom in r²SCAN with 4f frozen), hcp Y (ferromagnetic in r²SCAN, unlike the real metal; the moments lower that metal by about 40 meV per Y atom) and trigonal Se.", "Our list of phases has no other structure of this formula, so none was compared.", "Er is calculated as trivalent, with its 4f electrons held in the core, so their moment and levels are left out. Its PAW file is pslibrary's, regenerated with an added f projector that was set by agreement with VASP.", "Holding 4f in the core leaves false steps in formation energy from one lanthanide to the next. The energy above the hull mostly cancels these steps. A frozen 4f shell overstates the lanthanides' contraction. In our r²SCAN tests against measured cells, insulators' volumes were typically 2% too large with Pr or Nd and 1 to 2% too small with Dy to Tm, against 0.5% too large with Y, La or Lu.", "The gap in r²SCAN is usually too narrow, but the 4f levels that are left out, above all Pr's and Tb's, can really lie inside a wide gap, and make the real one narrower still."], "structure": {"cell": {"a": 7.011, "b": 12.146, "c": 6.895, "beta": 109.81}, "sites": [["Li", "2a", 0, 0, 0], ["Li", "4g", 0, 0.3338, 0], ["Er", "2d", 0, 0.5, 0.5], ["Y", "4h", 0, 0.1667, 0.5], ["Se", "4i", 0.2529, 0, 0.7506], ["Se", "8j", 0.2489, 0.3347, 0.751]], "relaxed_in": "r²SCAN", "before_relaxation": {"source": "a calculated one from the Alexandria database", "space_group": "C2/m", "cell": {"a": 7.033, "b": 12.182, "c": 6.908, "beta": 109.84}, "sites": [["Li", "2a", 0, 0, 0], ["Li", "4g", 0, 0.3333, 0], ["Er", "2d", 0, 0.5, 0.5], ["Y", "4h", 0, 0.1667, 0.5], ["Se", "4i", 0.2533, 0, 0.7526], ["Se", "8j", 0.2498, 0.3345, 0.753]]}}, "values": {"formation_energy_eV_per_atom": -1.961, "energy_above_hull_meV_per_atom": 0, "band_gap_eV": 2.0, "gap_is_direct": false, "least_direct_gap_eV": 2.56, "density_g_per_cm3": 5.05, "volume_Å3_per_atom": 23.02, "magnetic_order_without_4f_moments": "none", "dimensions_of_bonding": 3, "is_polar": false, "nearest_neighbours_Å": {"Er–Se": 2.83, "Li–Se": 2.83, "Y–Se": 2.86}, "neighbours": {"Li1": "6 Se (4 at 2.83 and 2 at 2.86 Å) [LiSe₆ octahedron]", "Li2": "6 Se (4 at 2.83 and 2 at 2.86 Å) [LiSe₆ octahedron]", "Er": "6 Se at 2.83 Å [ErSe₆ octahedron]", "Y": "6 Se at 2.86 Å [YSe₆ octahedron]", "Se1": "3 Li (2 at 2.83 and 1 at 2.86 Å), 1 Er at 2.83 Å and 2 Y at 2.86 Å", "Se2": "3 Li (2 at 2.83 and 1 at 2.86 Å), 1 Er at 2.83 Å and 2 Y at 2.86 Å"}, "shortest_distances_of_other_pairs_Å": {"Li–Er": 3.99, "Li–Y": 4.0}, "lowest_mixture_of_other_formulas": [{"formula": "LiYSe2", "space_group": "R-3m", "share_of_atoms": 0.667, "formation_energy_eV_per_atom": -1.961, "structure_is_from": "the Materials Project"}, {"formula": "LiErSe2", "space_group": "R-3m", "share_of_atoms": 0.333, "formation_energy_eV_per_atom": -1.961, "structure_is_from": "the Materials Project"}], "energy_above_that_mixture_meV_per_atom": 0}, "notes_on_the_results": {"notes": ["Through its 6 Se, each Li shares edges with 6 Li, 2 Er and 4 Y, and corners with 2 Er and 4 Y. Through its 6 Se, Er shares edges with 6 Li and 6 Y, and corners with 6 Li. Through its 6 Se, Y shares edges with 6 Li, 3 Er and 3 Y, and corners with 6 Li.", "No moments survive from a start with parallel spins.", "The band gap is indirect, from a point near k = (0.09, 0, −0.03) to the zone-boundary point k = (0.5, 0.5, −0.5). The least direct gap lies at a point near k = (0.01, 0.75, 0). Here k is in the reciprocal axes of the conventional cell."]}, "run_times": {"relaxation_and_ground_state": ["The learned potential PET-OMat, first guess at the structure, which DFT may not use (12 atoms): 10 s on 4 vCPUs (AMD EPYC).", "Our DFT code, r²SCAN single point, 2 runs (12 atoms): 21 s (36 k-points, spin-polarised) and 27 s (135 k-points) on 4 vCPUs (Intel Xeon).", "Our DFT code, r²SCAN relaxation (12 atoms, 36 k-points, 6 steps): 23 s on 4 vCPUs (Intel Xeon).", "Our DFT code, r²SCAN single point with band energies (12 atoms, 36 k-points, bands at 65 k-points): 16 s on 16 vCPUs (Intel Xeon).", "Our DFT code, r²SCAN single point with band energies, 3 runs (12 atoms, 36 k-points): from 16 s (bands at 15 k-points) to 20 s (bands at 41 k-points) on 4 vCPUs (Intel Xeon), summing to 56 s.", "Together these used 13 vCPU-minutes."]}}